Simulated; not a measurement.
{"formula": "RbTiO(PO4)", "space_group": "Pna2_1", "property": "point defect", "of": {"defect": "F on O's site", "site": ["O", "4a", 0.2227, 0.5511, 0.6837]}, "method": {"name": "HSE06 supercell at one k-point, with the atoms held where r²SCAN left them after a search in PBEsol, and corrected for its size", "program": "VASP 6.6.1, with our DFT code for the band gap and the permittivities, and pydefect 0.10.1 for the correction"}, "notes": ["Only the nearest neighbours are listed, so longer bonds may be left out.", "In such a compound of Ti, HSE06's gap may be too wide as well as too narrow, and the levels' depths err with it.", "The remaining notes are on the crystal's structure and ground state.", "In a wide-gap oxide of Ti, V, Nb, Ta, Mo or W, the gap in r²SCAN is typically 0 to 15% below the measured edge of absorption, by our tests."], "caution": "Some of these results are doubtful; see the notes after them.", "values": {"host_band_gap_eV": 4.79, "stable_charges": [1, 0], "transition_levels": [{"charges": "+1/0", "above_valence_band_eV": 3.95, "below_conduction_band_eV": 0.84}]}, "structure": {"cell": {"a": 12.981, "b": 6.525, "c": 10.551}, "sites": [["Rb", "4a", 0.1064, 0.1912, 0], ["Rb", "4a", 0.1165, 0.7828, 0.2487], ["Ti", "4a", 0.1287, 0.4986, 0.5675], ["Ti", "4a", 0.2466, 0.7622, 0.817], ["P", "4a", 0.0004, 0.3351, 0.3123], ["P", "4a", 0.1799, 0.0029, 0.5602], ["O", "4a", 0.0138, 0.4804, 0.4244], ["O", "4a", 0.0139, 0.5388, 0.6894], ["O", "4a", 0.095, 0.8035, 0.8337], ["O", "4a", 0.0978, 0.203, 0.292], ["O", "4a", 0.1133, 0.1922, 0.5887], ["O", "4a", 0.1141, 0.8136, 0.5301], ["O", "4a", 0.2208, 0.4589, 0.4306], ["O", "4a", 0.2227, 0.5511, 0.6837], ["O", "4a", 0.249, 0.4596, 0.1742], ["O", "4a", 0.2488, 0.5438, 0.9449]], "relaxed_in": "r²SCAN", "starting_structure": "a measured one from the Crystallography Open Database"}, "ground_state": {"method": "r²SCAN", "program": "our DFT code", "energy_above_hull_meV_per_atom": 0, "magnetic_order": "none"}, "notes_on_the_results": {"notes": ["Charges from +1 to −1 were calculated, in a supercell of 128 atoms whose images lie 12.4 Å apart. There, at one mean-value k-point, away from Γ, VASP relaxed twelve defect structures with PBEsol, and then, with r²SCAN, the best at each charge that the defect held. A relaxation stops, often at its first step in the second functional, once it is predicted to gain under 4 meV more in the first or 8 meV in the second, and that gain is counted. One that runs out of steps may have up to 50 meV left. The size correction (after Kumagai and Oba) uses a static permittivity of 13 to 28 by axis. Of three sites it is on the one that is lowest at a charge of +1, by 1.17 and 1.25 eV in PBEsol. Its other charges were started only there, and on another site its levels may differ. Of the ten sites that O has, only three were calculated.", "VASP then ran HSE06 on two of the defect's structures and on the perfect cell, with the atoms held. Those are the states that were stable in r²SCAN or might become so, and the hybrid hasn't tested any other charge. The valence-band top is the perfect cell's highest level, moved by r²SCAN's step from its k-point to the true top, and the gap of 4.8 eV is HSE06's by our DFT code.", "As the Fermi level rises through the gap, the defect's charge goes from +1 to 0. (+1/0) lies 3.95 eV above the valence-band top and 0.84 eV below the conduction-band bottom. No negative state was found to be stable in the gap.", "Counting from the valence-band top, the study from r²SCAN's energies, in the same gap, has (+1/0) at 3.96 eV.", "At a charge of +1, it has 2 Ti at 1.99 to 2.12 Å and 1 Rb at 2.78 Å, where O had 2 Ti at 1.76 to 1.99 Å and 1 Rb at 2.81 Å. At a charge of 0, with one unpaired electron and 50% of the atoms' spin on one Ti, it has 2 Ti at 2.00 to 2.09 Å and 1 Rb at 2.75 Å, where O had 2 Ti at 1.76 to 1.99 Å and 1 Rb at 2.81 Å.", "At a charge of 0, HSE06 leaves a force of 1.4 eV/Å, net of any in the perfect cell, on an atom, so that state might gain up to some tenths of an eV by relaxing.", "At a charge of −1 the extra electrons spread widely from each of the search's usual starting structures that settled in PBEsol, whose conduction band lies too low. A DX centre isn't ruled out."], "on_the_method": {"known_error": "Twenty donors' levels were 0.13 eV from measured ones on average, but the eight deeper than 0.1 eV were 0.3 off and the worst 1.2."}}, "run_times": {"this_property": ["Our DFT code, r²SCAN single point (64 atoms, 12 k-points): 22 s on 4 vCPUs (AMD EPYC).", "Our DFT code, HSE06 single point (64 atoms, 8 k-points): 4.4 min on 32 vCPUs (Intel Xeon).", "Our DFT code, r²SCAN single point with band energies (64 atoms, 45 k-points, bands at 4 k-points): 23 s on 16 vCPUs (AMD EPYC).", "Our DFT code, r²SCAN DFPT Γ-point phonons, permittivity and Born charges with their ground state (64 atoms, 12 k-points, further k-points of its own for the field's response): 13 min on 16 vCPUs (Intel Xeon).", "pydefect, finite-size charge corrections, 13 runs: 2 to 3 s each on 4 vCPUs, summing to 27 s.", "Its runs, timed or not, include those on the perfect crystal, and the semilocal search for the defect's structures."]}}